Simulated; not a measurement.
{"formula": "LiBaLaS3", "space_group": "Pnma", "property": "orbital make-up of the electronic states", "method": {"name": "r²SCAN+rVV10, with Löwdin's projections of the states", "program": "our DFT code", "known_error": "In our tests on 61 crystals, our DFT code and VASP agreed within 0.05 eV on a centre and 1 point on a share nine times in ten, but another choice of orbitals often changes a share by 10 to 60% of itself, and typically moves a centre by 0.1 eV, or by 0.3 for an early metal's d and 0.7 for a metal's p."}, "notes": ["Our DFT code projects the states on free atoms' orbitals, made orthogonal by Löwdin's method, and our own script averages over energy, so counts and shares are approximate.", "A shell's centre is the mean energy of the middle 80% of its filled states, over all its element's atoms, and its marks are the means around their 10% and 90% points. Its count includes its share of the bonds, so a formally empty shell has one too.", "Energies are from the valence-band top, and states are counted down to −12 eV, or −17 for Ba 5p, La 5d and S 3p. A shell may have gaps between its marks, so its centre is a mean and needn't be a level. Weight in a distant band can pull a mark far out, and the centre too.", "The shares of the highest filled and the lowest empty state are means over any states that are degenerate with them. Those within 0.3 eV can differ, since a flatter band nearby can outweigh that state.", "The rest of the states lies in shells that aren't named, such as most elements' outer s, or in no orbital, as between the atoms. Most metals' empty p shells aren't projected on, so their neighbours' counts and shares take in part of that weight.", "The empty d shell of Ba is projected on for the shares, and not for the counts.", "The d shells of Ba and La are wide enough to take in part of the neighbours' states, so their weight in the filled states can be too high.", "The f shell of La is empty in the free atom, so its count is mixed in from other states, and its weight in the filled states depends much on the projection.", "r²SCAN puts the empty f levels of La too low, so their share of the lowest empty states can be too high.", "These states are calculated without spin–orbit coupling, which would split Ba 5p.", "The remaining notes are on the crystal's structure and ground state.", "The gap in r²SCAN+rVV10 is typically 20 to 30% too narrow, by our tests."], "caution": "The crystal's structure or ground state is in some doubt; see the notes after the results.", "structure": {"cell": {"a": 11.392, "b": 4.325, "c": 11.675}, "sites": [["Li", "4c", 0.2505, 0.25, 0.2098], ["Ba", "4c", 0.3181, 0.25, 0.495], ["La", "4c", -0.0089, 0.25, 0.6788], ["S", "4c", 0.0485, 0.25, 0.1525], ["S", "4c", 0.2287, 0.25, 0.7935], ["S", "4c", 0.3883, 0.25, 0.0561]], "relaxed_in": "r²SCAN+rVV10", "starting_structure": "a calculated one from the Open Quantum Materials Database"}, "values": {"filled_shells": {"Ba 5p": {"electrons_per_atom": 6.0, "centre_eV": -11.87, "lower_mark_eV": -12.5, "upper_mark_eV": -10.6}, "La 5d": {"electrons_per_atom": 1.8, "centre_eV": null, "lower_mark_eV": null, "upper_mark_eV": -1.0}, "La 4f": {"electrons_per_atom": 0.2, "centre_eV": -1.06, "lower_mark_eV": -3.9, "upper_mark_eV": -0.4}, "S 3p": {"electrons_per_atom": 5.1, "centre_eV": -1.48, "lower_mark_eV": -2.6, "upper_mark_eV": -0.5}}, "shares_within_0.3_eV_of_the_valence_band_top_percent": {"S 3p": 90, "La 5d": 3, "La 4f": 3, "Ba 5d": 2, "the rest": 3}, "shares_within_0.3_eV_of_the_conduction_band_bottom_percent": {"Ba 5d": 43, "La 5d": 42, "S 3p": 5, "La 4f": 4, "the rest": 6}, "shares_of_the_highest_filled_state_percent": {"S 3p": 92, "La 4f": 3, "La 5d": 3, "the rest": 2}, "shares_of_the_lowest_empty_state_percent": {"Ba 5d": 48, "La 5d": 41, "S 3p": 4, "La 4f": 2, "the rest": 5}}, "ground_state": {"method": "r²SCAN+rVV10", "program": "our DFT code", "energy_above_hull_meV_per_atom": 0, "magnetic_order": "none"}, "notes_on_the_results": {"notes": ["Part of La 5d lies far down, among the s bands, which pull its lower mark down to −11.1 eV, and can pull its centre too, which comes out at −2.99 eV, so neither is given as a value.", "The highest energy at which Ba 5p holds most of the states is −11.54 eV, with no empty range between that and the next filled states.", "The remaining notes are on the crystal's structure and ground state.", "The crystal's relaxation moved far from the starting structure.", "Learned potentials relaxed some other structures of this formula and put them higher, and DFT didn't calculate them, so one may still be lower."]}, "run_times": {"this_property": ["Our DFT code, r²SCAN+rVV10 single point with density of states, 2 runs (24 atoms, 54 k-points, 325-point k-mesh for the density of states): 45 to 47 s each on 16 vCPUs (Intel Xeon).", "Of these, the runs added for the analysis of the shells (methods run: r²SCAN+rVV10) used 13 vCPU-minutes.", "Of these, the runs added for the analysis of the band edges (methods run: r²SCAN+rVV10) used 12 vCPU-minutes.", "A calculation may also rest on runs that weren't added for it."]}}